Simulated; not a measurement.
{"formula": "EuPdSbO6", "space_group": "P-31c", "property": "Mössbauer parameters", "of": {"nucleus": "121Sb"}, "method": {"name": "r²SCAN", "program": "dft", "known_error": "In our tests its isomer shifts missed 16 measured ones by 0.5 mm/s on average, and its quadrupole couplings missed 83 measured ones of various elements, three of them Sb's, by 10% in the median."}, "notes": ["The parameters are for atoms at rest. Velocities are for the γ ray of 37.13 keV. The coupling is eQVzz, for the ground level's tabulated quadrupole moment Q of −543 mb (Stone, IAEA, INDC(NDS)-0833, 2021).", "The hyperfine field rests on the calculated magnetic order, leaves out its orbital and dipolar parts, and isn't given as a value. At Sb in Pd₂MnSb it was 15% too large (Phys. Rev. C 13, OSTI 7362589).", "The isomer shift is against InSb, from the density at the nucleus by a straight line that is fitted to the measured shifts of 16 sites. In our tests that line put InSb itself at +0.47 mm/s, and not at zero. How well it ranks similar crystals hasn't been tested.", "Spin–orbit coupling is left out, which can move the gradients at and beside Eu and Sb. In our tests it moved some heavy elements' by next to nothing, and Bi's in Bi₂Se₃ by over half.", "The gradients are those of the magnetic state, whose order, uneven filling of the orbitals or slight distortion can give a site a gradient or an asymmetry that the structure's symmetry forbids.", "The remaining notes are on the crystal's structure and ground state.", "r²SCAN puts Eu's filled 4f levels too high, which narrows the gap of a compound of divalent Eu or closes it, and its volume can be 5% too small. It also binds trivalent Eu too weakly, by about 0.6 eV for each Eu atom beyond its usual error, in our test against measurement.", "Beside the open 4f shell of trivalent Ce, Eu or Yb, the gap in r²SCAN usually opens at the 4f levels, and was 4 to 8 times too narrow in our tests on five oxides.", "r²SCAN can choose the wrong magnetic order, or give one to a crystal that really has none."], "caution": "The crystal's structure or ground state is in some doubt; see the notes after the results.", "structure": {"cell": {"a": 5.204, "c": 10.031}, "sites": [["Eu", "2b", 0, 0, 0], ["Pd", "2c", "1/3", "2/3", 0.25], ["Sb", "2d", "2/3", "1/3", 0.25], ["O", "12i", 0.0008, 0.3622, 0.6408]], "relaxed_in": "r²SCAN", "starting_structure": "a guess, made by putting other elements into another crystal's structure, and relaxing or resizing it with learned potentials"}, "values": {"sites": {"Sb": {"isomer_shift_mm_per_s": 7.38, "quadrupole_coupling_mm_per_s": -2.28, "Vzz_1e21_V_per_m2": 5.19, "asymmetry": 0.09, "Vzz_axis": "along c", "contact_hyperfine_field_T": null}}}, "ground_state": {"method": "r²SCAN", "program": "dft", "energy_above_hull_meV_per_atom": 0, "magnetic_order": "ferromagnetic", "kind_of_order_is_decided_in_this_method": false}, "notes_on_the_results": {"notes": ["At Sb the calculation gives a contact hyperfine field of +3.5 T, counted as positive along the crystal's net spin moment.", "By Löwdin's projections, Sb's valence shell holds 1.01 s and 1.76 p electrons, of which the p orbital along the axis of Vzz holds 0.57 electrons, and the two across it 0.60 each on average. These counts move charge from anions to cations, so they compare only between sites with like neighbours, and to about 0.03 electron. In our tests an imbalance of under 0.2 electron followed the gradient poorly. In a few test crystals an s electron was worth about −19 mm/s of shift, and a p electron +1.", "The remaining notes are on the crystal's structure and ground state.", "Its Eu has a moment of about 6 μB, which marks it as trivalent, or nearly so. The real trivalent ion has no moment in its ground state, since its orbital moment, which is left out here, cancels its spin. r²SCAN also puts its one empty majority-spin 4f level at or just above the Fermi level, which closes any real gap or makes it far too narrow.", "A distortion to a lower symmetry strains the crystal by up to 0.3% and shifts atoms by up to 0.01 Å, which is averaged out in the structure that is given."]}, "run_times": {"this_property": ["r²SCAN single point with electric field gradients (72 atoms, 48 k-points, spin-polarised): 33 min on 32 vCPUs (Intel Xeon).", "r²SCAN single point (72 atoms, 48 k-points, spin-polarised): 24 min on 32 vCPUs (Intel Xeon).", "Together these used 30 vCPU-hours."]}}